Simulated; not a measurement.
{"material": "amorphous SiO₂/largely crystalline HfO₂ with an oxide layer of 75% Sr and 25% Eu", "family": "dipole layers between amorphous silica and largely crystalline hafnia", "design": {"dopant": "Eu", "codopant": "Sr", "share": 75}, "added_cations_1e14_per_cm2": {"Eu": 1.81, "Sr": 5.44}, "method": "Learned potentials made this structure. NEP89 quenched the two films, and PET-MAD relaxed them, and then, with every mass set to 25 u, melted the middle of the stack at 5000 K, held it at 3200 K for 4.5 ps, cooled it to 1400 K in 9 ps and then to 100 K, and relaxed it. r²SCAN in VASP at 420 eV (PAW, Γ point, dipole correction) then relaxed it for up to 12 steps, towards 0.12 eV/Å. Atoms tagged 0 stayed where the potentials put them, and those tagged 2 moved as one body. A threshold shift is the vacuum step of a blank, which is the same stack with a layer of HfO₂, less this stack's. The learned potential is poor for open 4f shells, so it melted Y in place of Eu, and only the DFT relaxation tells the two apart. There Eu is trivalent, with its 4f electrons held in the core, so their levels are left out of the gap. Our DFT code has no PAW file of Eu, Gd or Yb with 4f in the core, so VASP calculated these cells. The undoped ones are our DFT code's.", "check_against_measurements": "This method missed its check: for six elements, differences between mean shifts were 0.32 V off, where 0.25 was allowed and predicting no change gives 0.44. That supports a large change's direction, and not its size. The other quantities are unchecked. No measured shift was compared for Eu. Measured with Sr alone, in other stacks: the most negative of five caps of unknown dose (Kirsch et al., Applied Physics Letters, 2008), whose shifts were 0.25 to 0.6 V in size (Sivasubramani et al., VLSI Symposium 2007).", "limits": "There is no silicon channel, gate metal or fixed charge, and the layer was put at the interface by hand. The potentials have no explicit long-range electrostatics. PET-MAD's energies favour large dipoles more than r²SCAN's do, so it probably exaggerates differences between layers. The slab's free faces can set its gap. The melt's height is fixed by an assumed volume for each oxide, which the added thickness mostly repeats.", "note": "This is one small glass. Its step scatters from glass to glass by 0.6 to 1.2 V, depending on the layer, so only the mean of many is a prediction. A state's shares are of its weight inside VASP's PAW spheres, and another division would give other shares.", "zero_of_the_shifts": "The blank only adds HfO₂ to HfO₂, which should shift nothing, yet its vacuum step lies 0.26 ± 0.05 V from that of the stack with no layer, for an unknown cause. So the zero of these shifts is unsure by about that much, and those from the blank were mostly more negative than the measured ones.", "threshold_shift_of_all_cells_V": {"mean": -1.008, "standard_error": 0.083, "cells": 128, "mean_from_the_stack_with_no_layer": -0.743}, "r2SCAN": {"vacuum_step_hafnia_less_silica_eV": -0.466, "slab_gap_eV": 3.868, "highest_filled_state_shares": {"Si": 0.01, "O": 0.93, "Hf": 0.05, "Sr": 0.02, "Eu": 0.0}, "lowest_empty_state_shares": {"Si": 0.19, "O": 0.52, "Hf": 0.02, "Sr": 0.23, "Eu": 0.05}, "threshold_shift_V": -1.042, "largest_force_left_eV_per_angstrom": 0.59, "dopants": {"Eu": {"effective_coordination_number": 5.6, "oxygen_bond_angstrom": 2.351, "share_of_its_oxygens_on_Si": 0.36, "share_of_its_oxygens_on_Hf": 0.73}, "Sr": {"effective_coordination_number": 5.15, "oxygen_bond_angstrom": 2.562, "share_of_its_oxygens_on_Si": 0.71, "share_of_its_oxygens_on_Hf": 0.32}}, "Si_O_Si_bridges": 43, "oxygens_on_one_Si": 11, "O_O_bonds": 0}, "structure_from_the_learned_potentials": {"cell_angstrom": [10.5, 10.5, 29.0], "elements": "Si O O O O O O Si O Si O O Si O Si Si O O O O O O O Si O Si Si Si O Si O O Si O Si O O O Si Si O O O O O O Si Si O O O O O O Si Si O O O O O Si Si O O O O Si O Si O Si O Hf Hf O Hf Hf Hf O O Hf Hf O O Hf Hf O Hf O O O O O O O Hf O Hf Hf O O O Hf O O O O O O Hf O O Hf O O O Hf O O O Hf O O O Hf O Hf O O O O O O O Hf Hf O Hf Hf O O O O O O O O O Sr Eu O Sr O O Sr Eu Sr O Sr Sr", "tags": "00010101010100010110011010101001110000010110100111100011001011001011111012222121222122121121212221111221221122111111122222211221112121211221211111111111111111111", "positions_angstrom": [[4.192, 7.309, 6.216], [10.113, 2.678, 6.892], [5.676, 0.878, 5.094], [2.655, 1.061, 12.782], [7.445, 2.252, 6.6], [4.008, 7.438, 12.353], [2.158, 2.069, 6.371], [5.976, 9.79, 11.097], [2.629, 6.923, 5.989], [3.825, 3.958, 13.216], [1.363, 6.406, 8.317], [2.064, 6.412, 10.826], [7.486, 5.762, 8.551], [6.693, 7.176, 8.437], [5.198, 10.013, 5.913], [8.336, 0.301, 9.719], [8.448, 8.192, 6.35], [7.322, 5.182, 10.022], [0.779, 8.578, 9.832], [10.499, 6.681, 5.949], [5.989, 3.708, 5.226], [3.638, 2.182, 10.576], [1.262, 0.634, 10.364], [3.377, 1.341, 7.166], [9.392, 10.328, 10.823], [1.363, 6.176, 6.689], [10.339, 8.678, 13.622], [5.959, 2.256, 5.976], [3.335, 7.683, 16.245], [1.162, 3.162, 7.052], [6.44, 9.789, 6.934], [0.162, 1.621, 13.348], [0.857, 6.932, 9.793], [7.672, 5.66, 15.419], [8.837, 1.728, 7.197], [5.156, 6.067, 5.857], [8.263, 9.516, 8.753], [6.666, 4.734, 7.596], [5.213, 7.354, 9.054], [1.431, 2.184, 12.694], [4.788, 8.552, 5.31], [4.763, 0.046, 11.834], [4.566, 6.175, 9.934], [4.737, 2.256, 7.076], [6.835, 0.483, 10.35], [1.644, 3.34, 8.608], [6.424, 5.077, 6.002], [7.34, 7.169, 15.829], [4.752, 2.601, 12.866], [4.284, 4.676, 14.522], [2.225, 3.519, 13.482], [8.926, 6.031, 7.867], [8.643, 1.626, 8.804], [3.774, 10.405, 6.582], [3.991, 1.439, 11.979], [7.358, 9.527, 13.882], [4.245, 7.67, 7.814], [7.83, 5.786, 5.502], [5.467, 8.637, 10.075], [1.404, 4.589, 6.366], [0.744, 9.322, 12.359], [0.47, 9.831, 10.842], [8.938, 6.659, 6.357], [8.978, 0.225, 6.585], [0.796, 8.829, 14.912], [2.813, 1.052, 8.664], [10.032, 6.304, 10.4], [2.026, 2.032, 9.81], [1.341, 2.887, 11.18], [3.607, 6.341, 11.329], [6.93, 9.171, 12.251], [8.029, 9.513, 7.142], [4.321, 1.537, 19.929], [9.504, 1.591, 23.479], [4.256, 9.424, 22.378], [0.758, 7.985, 23.902], [6.005, 1.589, 23.48], [0.726, 3.398, 18.447], [9.504, 6.84, 23.478], [0.59, 5.878, 16.078], [2.506, 8.308, 22.086], [7.754, 9.427, 22.381], [2.506, 6.837, 23.475], [8.187, 2.943, 16.524], [0.752, 5.545, 23.845], [0.755, 4.174, 22.377], [9.33, 5.852, 19.76], [7.75, 5.547, 23.852], [2.64, 0.252, 19.701], [0.75, 10.029, 20.195], [7.756, 2.739, 23.905], [7.791, 9.528, 20.222], [6.006, 3.06, 22.09], [3.813, 2.879, 16.598], [7.756, 7.989, 23.906], [4.255, 7.986, 23.904], [7.754, 4.177, 22.379], [9.78, 2.132, 18.886], [7.818, 8.444, 18.293], [5.967, 0.379, 19.682], [6.311, 7.344, 17.075], [2.505, 3.057, 22.084], [4.253, 2.736, 23.904], [4.118, 8.293, 17.928], [7.75, 0.298, 23.854], [9.493, 0.338, 21.894], [7.506, 6.863, 19.615], [6.873, 8.1, 14.526], [0.758, 2.736, 23.903], [2.501, 0.333, 21.893], [2.66, 5.866, 19.738], [8.697, 7.851, 16.463], [4.217, 4.393, 20.256], [4.233, 2.99, 18.515], [2.96, 9.92, 17.939], [2.601, 4.616, 18.168], [7.65, 1.544, 19.944], [0.756, 9.424, 22.377], [9.504, 8.312, 22.09], [6.0, 0.337, 21.894], [0.752, 0.295, 23.847], [4.255, 4.175, 22.377], [2.502, 5.583, 21.892], [5.968, 9.463, 18.255], [4.497, 6.826, 19.369], [6.006, 6.837, 23.478], [5.999, 5.586, 21.892], [5.99, 5.574, 19.777], [9.086, 10.039, 17.939], [2.149, 7.414, 18.689], [4.256, 0.294, 23.849], [9.592, 4.037, 14.111], [6.006, 8.31, 22.09], [4.243, 9.543, 20.287], [9.493, 5.587, 21.893], [7.726, 3.009, 18.525], [9.391, 0.33, 19.722], [9.505, 3.062, 22.09], [2.505, 1.588, 23.477], [9.394, 4.648, 15.873], [4.255, 5.544, 23.848], [9.344, 4.631, 18.177], [2.14, 2.107, 18.956], [0.748, 4.801, 20.115], [9.85, 7.226, 13.164], [3.908, 4.788, 11.811], [6.004, 1.817, 18.056], [0.652, 3.25, 16.477], [6.789, 0.38, 14.455], [5.356, 3.735, 9.713], [0.657, 7.821, 17.007], [8.997, 9.624, 13.863], [9.592, 1.254, 15.382], [5.986, 4.277, 18.283], [9.831, 7.473, 18.826], [5.953, 2.517, 15.531], [2.494, 4.53, 15.95], [8.076, 7.002, 11.611], [7.761, 4.358, 20.252], [0.291, 5.065, 12.421], [3.193, 8.792, 14.16]]}, "structure_after_r2SCAN": {"cell_angstrom": [10.5, 10.5, 29.0], "elements": "Si O O O O O O Si O Si O O Si O Si Si O O O O O O O Si O Si Si Si O Si O O Si O Si O O O Si Si O O O O O O Si Si O O O O O O Si Si O O O O O Si Si O O O O Si O Si O Si O Hf Hf O Hf Hf Hf O O Hf Hf O O Hf Hf O Hf O O O O O O O Hf O Hf Hf O O O Hf O O O O O O Hf O O Hf O O O Hf O O O Hf O O O Hf O Hf O O O O O O O Hf Hf O Hf Hf O O O O O O O O O Sr Eu O Sr O O Sr Eu Sr O Sr Sr", "tags": "00010101010100010110011010101001110000010110100111100011001011001011111012222121222122121121212221111221221122111111122222211221112121211221211111111111111111111", "positions_angstrom": [[4.192, 7.309, 6.216], [10.113, 2.678, 6.892], [5.676, 0.878, 5.094], [2.676, 1.061, 12.78], [7.445, 2.252, 6.6], [4.02, 7.367, 12.407], [2.158, 2.069, 6.371], [5.963, 9.728, 11.034], [2.629, 6.923, 5.989], [3.929, 3.952, 13.08], [1.363, 6.406, 8.317], [2.142, 6.61, 10.723], [7.486, 5.762, 8.551], [6.693, 7.176, 8.437], [5.198, 10.013, 5.913], [8.303, 0.305, 9.715], [8.448, 8.192, 6.35], [7.307, 5.125, 10.005], [0.679, 8.624, 9.751], [10.499, 6.681, 5.949], [5.989, 3.708, 5.226], [3.636, 2.155, 10.548], [1.227, 0.66, 10.311], [3.377, 1.341, 7.166], [9.366, 10.421, 10.83], [1.363, 6.176, 6.689], [10.293, 8.77, 13.551], [5.959, 2.256, 5.976], [3.329, 7.309, 16.025], [1.162, 3.162, 7.052], [6.44, 9.789, 6.934], [0.213, 1.742, 13.503], [0.822, 6.981, 9.759], [7.662, 5.43, 15.182], [8.837, 1.728, 7.197], [5.156, 6.067, 5.857], [8.263, 9.516, 8.753], [6.666, 4.734, 7.596], [5.213, 7.354, 9.054], [1.467, 2.22, 12.748], [4.788, 8.552, 5.31], [4.752, -0.014, 11.804], [4.623, 6.158, 9.932], [4.737, 2.256, 7.076], [6.791, 0.472, 10.322], [1.644, 3.34, 8.608], [6.424, 5.077, 6.002], [7.321, 6.922, 15.626], [4.824, 2.577, 12.738], [4.528, 4.777, 14.259], [2.358, 3.53, 13.482], [8.926, 6.031, 7.867], [8.643, 1.626, 8.804], [3.774, 10.405, 6.582], [4.001, 1.387, 11.925], [7.259, 9.318, 13.708], [4.245, 7.67, 7.814], [7.83, 5.786, 5.502], [5.334, 8.687, 9.984], [1.404, 4.589, 6.366], [0.712, 9.385, 12.297], [0.413, 9.87, 10.776], [8.938, 6.659, 6.357], [8.978, 0.225, 6.585], [0.737, 9.081, 14.854], [2.813, 1.052, 8.664], [10.099, 6.26, 10.446], [2.024, 2.041, 9.809], [1.377, 2.883, 11.216], [3.637, 6.365, 11.274], [6.939, 8.997, 12.084], [8.029, 9.513, 7.142], [4.328, 1.374, 19.514], [9.52, 1.448, 23.081], [4.272, 9.281, 21.98], [0.773, 7.842, 23.504], [6.02, 1.446, 23.081], [0.78, 3.286, 18.042], [9.52, 6.697, 23.08], [0.572, 5.829, 15.684], [2.522, 8.164, 21.687], [7.769, 9.284, 21.983], [2.521, 6.694, 23.077], [8.296, 2.745, 16.116], [0.767, 5.401, 23.446], [0.771, 4.03, 21.978], [9.343, 5.668, 19.409], [7.766, 5.404, 23.453], [2.65, 0.113, 19.286], [0.776, 9.91, 19.802], [7.772, 2.596, 23.507], [7.812, 9.42, 19.844], [6.021, 2.916, 21.692], [3.895, 2.897, 16.225], [7.772, 7.845, 23.507], [4.27, 7.842, 23.506], [7.769, 4.034, 21.981], [9.848, 1.946, 18.395], [7.815, 8.283, 18.032], [5.995, 0.267, 19.298], [6.274, 7.114, 16.855], [2.521, 2.914, 21.686], [4.268, 2.593, 23.505], [4.129, 8.124, 17.67], [7.766, 0.154, 23.456], [9.509, 0.194, 21.496], [7.526, 6.701, 19.303], [6.937, 7.791, 14.268], [0.773, 2.592, 23.505], [2.516, 0.19, 21.495], [2.688, 5.724, 19.433], [8.661, 7.62, 16.255], [4.261, 4.235, 19.871], [4.265, 2.862, 18.126], [2.935, 9.735, 17.512], [2.619, 4.485, 17.881], [7.703, 1.417, 19.521], [0.771, 9.28, 21.979], [9.519, 8.168, 21.692], [6.016, 0.193, 21.495], [0.767, 0.151, 23.448], [4.27, 4.031, 21.978], [2.517, 5.44, 21.494], [5.983, 9.31, 17.91], [4.51, 6.659, 19.059], [6.021, 6.694, 23.08], [6.015, 5.443, 21.494], [6.02, 5.411, 19.391], [9.185, 9.822, 17.601], [2.169, 7.303, 18.463], [4.271, 0.151, 23.451], [9.423, 4.376, 13.523], [6.022, 8.167, 21.692], [4.232, 9.383, 19.857], [9.508, 5.444, 21.494], [7.774, 2.877, 18.111], [9.43, 0.213, 19.352], [9.52, 2.918, 21.692], [2.521, 1.444, 23.078], [9.501, 4.445, 15.45], [4.27, 5.4, 23.45], [9.365, 4.498, 17.782], [2.167, 1.942, 18.49], [0.753, 4.624, 19.747], [9.947, 7.265, 13.201], [3.796, 4.759, 11.671], [6.04, 1.677, 17.684], [0.664, 3.242, 16.095], [6.368, -0.018, 14.306], [5.39, 3.669, 9.641], [0.614, 7.778, 16.802], [8.88, 9.629, 13.808], [9.977, 0.872, 15.612], [6.041, 4.131, 17.891], [9.831, 7.344, 18.614], [6.02, 2.287, 15.198], [2.709, 4.842, 15.706], [8.007, 6.069, 12.408], [7.781, 4.195, 19.856], [0.694, 5.262, 12.313], [3.231, 8.9, 14.081]]}, "run_times": ["melt and quench of 2 cells with the learned potential PET-MAD, 64 runs (161 atoms): 1,931 to 5,747 s each on 4 vCPUs (AMD EPYC, Intel Xeon).", "r²SCAN relaxation in VASP, 128 runs (161 atoms): 1,063 to 5,224 s each on 16 vCPUs (AMD EPYC, Intel Xeon).", "HSE06 single point in VASP, 4 runs (161 atoms): 1,303 to 2,457 s each on 16 vCPUs (AMD EPYC, Intel Xeon)."]}